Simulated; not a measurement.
{"material": "amorphous Ca₀.₉Al₀.₁O₀.₉N₀.₁ on GaN", "family": "amorphous insulators on GaN and silicon carbide", "design": {"channel": "GaN", "host": "Ca", "guest": "Al", "share": 0.1, "nitrogen": 0.1}, "what": "one periodic stack of amorphous Ca₀.₉Al₀.₁O₀.₉N₀.₁ and GaN(0001), with two interfaces", "formula": "Al6Ca54Ga120H18N126O63", "method": "Quenched from the melt with the learned potential PET-MAD, and partly relaxed in r²SCAN with the channel's inner planes held. The barriers use this stack's line-up, HSE06 edges for the channel, and dielectric-dependent PBE0 edges for the vibrating glass. The channel is two mirrored halves, whose backs are capped with hydrogen and face each other across a gap.", "check_against_measurements": {"summary": "Barriers for holes were compared with 18 photoemission values from three groups, mostly of simple oxides on GaN. A change of insulator within one group's values was 0.63 eV off, against 1.03 eV for predicting no change, but among the metal oxides alone it was hardly better than predicting no change. Barriers for electrons failed the same check (1.6 eV off, no better than no change), and oxynitrides, the interface's own dipole and the other properties are unchecked.", "properties": {"barrier for holes": {"bar": "missed, with an error in a change of 0.63 eV, where 0.5 was allowed and predicting no change gives 1.03", "least_change_taken_as_resolved": "0.65 eV"}}, "failed": {"barrier for electrons": "an error in a change of 1.63 eV, against a bar of 0.50 and 1.60 for predicting no change"}}, "known_limit": "Against 12 measured cases on GaN and SiC, ten of this method's conduction edges were within about 0.8 eV, as often high as low. MgO's was about 3 eV too low, and that of an oxide of Al and Ti 1.5 eV too high. So a change in the barrier for electrons between insulators was no better than predicting none.", "caveats": ["By our own rule, a cell is partly crystallised if its cations' strongest Bragg peak is over half a perfect crystal's. Glassy ones have 0.15 to 0.4 of it, and some lie between.", "The hybrid's gaps of these glasses can miss those of real films by about 2 eV either way. Silica's is 9.9 eV against a measured 8.9 (Afanas'ev and Stesmans, 2000), and MgO's barriers on GaN are 2.3 eV for holes and 0.1 for electrons, against a measured 1.2 and 2.8 (Supardan and colleagues, 2019)."], "quench_ps": 13.8, "partly_crystallised": false, "strongest_bragg_peak_of_the_cations": 0.208, "barriers_ev": {"electrons": null, "holes": null}, "r2scan_gap_at_one_k_point_ev": 0.039, "largest_force_left_ev_angstrom": 0.206, "structure_from_learned_potential": {"lattice_angstrom": [[9.567, 5.524, 0.0], [-9.567, 5.524, 0.0], [0.0, 0.0, 51.672]], "sites_fractional": [["Ga", 0.0125, 0.5209, 0.5462], ["Ga", 0.1668, 0.8519, 0.5403], ["Ga", 0.0217, 0.004, 0.5433], ["Ga", 0.1687, 0.3407, 0.5441], ["Ga", 0.345, 0.6782, 0.5451], ["Ga", 0.3167, 0.1491, 0.5413], ["Ga", 0.4943, 0.4844, 0.5456], ["Ga", 0.6748, 0.8348, 0.5443], ["Ga", 0.5016, 0.0068, 0.5426], ["Ga", 0.6816, 0.3385, 0.5452], ["Ga", 0.8291, 0.6638, 0.5349], ["Ga", 0.8428, 0.1725, 0.5368], ["N", 0.178, 0.6824, 0.5318], ["N", 0.3396, 0.0016, 0.5276], ["N", 0.1686, 0.1775, 0.5291], ["N", 0.3384, 0.5063, 0.5324], ["N", 0.5116, 0.8422, 0.5317], ["N", 0.5001, 0.321, 0.5328], ["N", 0.6594, 0.66, 0.5314], ["N", 0.8465, 0.0035, 0.5327], ["N", 0.6733, 0.1698, 0.5309], ["N", 0.8407, 0.5029, 0.5306], ["N", 0.9933, 0.8308, 0.5282], ["N", 0.0045, 0.3475, 0.5317], ["Ga", 0.1688, 0.6685, 0.4933], ["Ga", 0.3347, 0.0005, 0.4909], ["Ga", 0.1672, 0.1688, 0.4919], ["Ga", 0.3343, 0.5011, 0.4937], ["Ga", 0.5004, 0.834, 0.4933], ["Ga", 0.4999, 0.3316, 0.4936], ["Ga", 0.6629, 0.6654, 0.4922], ["Ga", 0.8349, 0.9987, 0.4926], ["Ga", 0.6655, 0.1668, 0.4922], ["Ga", 0.8345, 0.4977, 0.492], ["Ga", 0.0006, 0.8343, 0.4906], ["Ga", 0.0032, 0.3375, 0.4926], ["N", 0.0, 0.5, 0.4803], ["N", 0.1667, 0.8333, 0.4803], ["N", 0.0, 0.0, 0.4803], ["N", 0.1667, 0.3333, 0.4803], ["N", 0.3333, 0.6667, 0.4803], ["N", 0.3333, 0.1667, 0.4803], ["N", 0.5, 0.5, 0.4803], ["N", 0.6667, 0.8333, 0.4803], ["N", 0.5, 0.0, 0.4803], ["N", 0.6667, 0.3333, 0.4803], ["N", 0.8333, 0.6667, 0.4803], ["N", 0.8333, 0.1667, 0.4803], ["Ga", 0.0, 0.5, 0.4425], ["Ga", 0.1667, 0.8333, 0.4425], ["Ga", 0.0, 0.0, 0.4425], ["Ga", 0.1667, 0.3333, 0.4425], ["Ga", 0.3333, 0.6667, 0.4425], ["Ga", 0.3333, 0.1667, 0.4425], ["Ga", 0.5, 0.5, 0.4425], ["Ga", 0.6667, 0.8333, 0.4425], ["Ga", 0.5, 0.0, 0.4425], ["Ga", 0.6667, 0.3333, 0.4425], ["Ga", 0.8333, 0.6667, 0.4425], ["Ga", 0.8333, 0.1667, 0.4425], ["N", 0.1667, 0.6667, 0.4301], ["N", 0.3333, 1.0, 0.4301], ["N", 0.1667, 0.1667, 0.4301], ["N", 0.3333, 0.5, 0.4301], ["N", 0.5, 0.8333, 0.4301], ["N", 0.5, 0.3333, 0.4301], ["N", 0.6667, 0.6667, 0.4301], ["N", 0.8333, 1.0, 0.4301], ["N", 0.6667, 0.1667, 0.4301], ["N", 0.8333, 0.5, 0.4301], ["N", 0.0, 0.8333, 0.4301], ["N", 1.0, 0.3333, 0.4301], ["Ga", 0.1667, 0.6667, 0.3922], ["Ga", 0.3333, 1.0, 0.3922], ["Ga", 0.1667, 0.1667, 0.3922], ["Ga", 0.3333, 0.5, 0.3922], ["Ga", 0.5, 0.8333, 0.3922], ["Ga", 0.5, 0.3333, 0.3922], ["Ga", 0.6667, 0.6667, 0.3922], ["Ga", 0.8333, 1.0, 0.3922], ["Ga", 0.6667, 0.1667, 0.3922], ["Ga", 0.8333, 0.5, 0.3922], ["Ga", 0.0, 0.8333, 0.3922], ["Ga", 1.0, 0.3333, 0.3922], ["N", 0.0, 0.5, 0.3798], ["N", 0.1667, 0.8333, 0.3798], ["N", 0.0, 0.0, 0.3798], ["N", 0.1667, 0.3333, 0.3798], ["N", 0.3333, 0.6667, 0.3798], ["N", 0.3333, 0.1667, 0.3798], ["N", 0.5, 0.5, 0.3798], ["N", 0.6667, 0.8333, 0.3798], ["N", 0.5, 0.0, 0.3798], ["N", 0.6667, 0.3333, 0.3798], ["N", 0.8333, 0.6667, 0.3798], ["N", 0.8333, 0.1667, 0.3798], ["Ga", 0.0, 0.5, 0.3419], ["Ga", 0.1667, 0.8333, 0.3419], ["Ga", 0.0, 0.0, 0.3419], ["Ga", 0.1667, 0.3333, 0.3419], ["Ga", 0.3333, 0.6667, 0.3419], ["Ga", 0.3333, 0.1667, 0.3419], ["Ga", 0.5, 0.5, 0.3419], ["Ga", 0.6667, 0.8333, 0.3419], ["Ga", 0.5, 0.0, 0.3419], ["Ga", 0.6667, 0.3333, 0.3419], ["Ga", 0.8333, 0.6667, 0.3419], ["Ga", 0.8333, 0.1667, 0.3419], ["N", 0.1667, 0.6667, 0.3296], ["N", 0.3333, 1.0, 0.3296], ["N", 0.1667, 0.1667, 0.3296], ["N", 0.3333, 0.5, 0.3296], ["N", 0.5, 0.8333, 0.3296], ["N", 0.5, 0.3333, 0.3296], ["N", 0.6667, 0.6667, 0.3296], ["N", 0.8333, 1.0, 0.3296], ["N", 0.6667, 0.1667, 0.3296], ["N", 0.8333, 0.5, 0.3296], ["N", 0.0, 0.8333, 0.3296], ["N", 1.0, 0.3333, 0.3296], ["H", 0.3333, 1.0, 0.3098], ["H", 0.1667, 0.1667, 0.3098], ["H", 0.3333, 0.5, 0.3098], ["H", 0.5, 0.8333, 0.3098], ["H", 0.6667, 0.6667, 0.3098], ["H", 0.6667, 0.1667, 0.3098], ["H", 0.8333, 0.5, 0.3098], ["H", 0.0, 0.8333, 0.3098], ["H", 1.0, 0.3333, 0.3098], ["Ga", 0.9864, 0.5016, 0.9991], ["Ga", 0.1738, 0.8386, 0.9967], ["Ga", 0.9947, 0.9931, 0.0079], ["Ga", 0.1832, 0.331, 0.0008], ["Ga", 0.3161, 0.6509, 0.9979], ["Ga", 0.3269, 0.1783, 0.0006], ["Ga", 0.5096, 0.5081, 0.9975], ["Ga", 0.6667, 0.8335, 0.9988], ["Ga", 0.5082, 0.006, 0.9991], ["Ga", 0.6902, 0.3522, 0.9998], ["Ga", 0.8365, 0.645, 0.0011], ["Ga", 0.8425, 0.1728, 0.9991], ["N", 0.1603, 0.6678, 0.0113], ["N", 0.3382, 0.0103, 0.0099], ["N", 0.1593, 0.1584, 0.016], ["N", 0.3423, 0.5008, 0.0125], ["N", 0.4936, 0.8273, 0.0103], ["N", 0.5078, 0.3376, 0.0097], ["N", 0.6778, 0.6711, 0.011], ["N", 0.8312, 0.0016, 0.0127], ["N", 0.6758, 0.1747, 0.0115], ["N", 0.8368, 0.498, 0.0193], ["N", 0.9999, 0.8269, 0.0105], ["N", 0.0117, 0.3399, 0.0097], ["Ga", 0.1654, 0.6663, 0.0494], ["Ga", 0.334, 0.001, 0.0493], ["Ga", 0.1674, 0.1674, 0.0528], ["Ga", 0.3354, 0.5013, 0.0501], ["Ga", 0.4981, 0.8316, 0.0491], ["Ga", 0.5025, 0.335, 0.0494], ["Ga", 0.6679, 0.667, 0.0496], ["Ga", 0.8307, 0.0003, 0.0511], ["Ga", 0.668, 0.1686, 0.0497], ["Ga", 0.8336, 0.4995, 0.0542], ["Ga", 0.0003, 0.8295, 0.0506], ["Ga", 0.0015, 0.3352, 0.0494], ["N", 0.0, 0.5, 0.0626], ["N", 0.1667, 0.8333, 0.0626], ["N", 0.0, 0.0, 0.0626], ["N", 0.1667, 0.3333, 0.0626], ["N", 0.3333, 0.6667, 0.0626], ["N", 0.3333, 0.1667, 0.0626], ["N", 0.5, 0.5, 0.0626], ["N", 0.6667, 0.8333, 0.0626], ["N", 0.5, 0.0, 0.0626], ["N", 0.6667, 0.3333, 0.0626], ["N", 0.8333, 0.6667, 0.0626], ["N", 0.8333, 0.1667, 0.0626], ["Ga", 0.0, 0.5, 0.1005], ["Ga", 0.1667, 0.8333, 0.1005], ["Ga", 0.0, 0.0, 0.1005], ["Ga", 0.1667, 0.3333, 0.1005], ["Ga", 0.3333, 0.6667, 0.1005], ["Ga", 0.3333, 0.1667, 0.1005], ["Ga", 0.5, 0.5, 0.1005], ["Ga", 0.6667, 0.8333, 0.1005], ["Ga", 0.5, 0.0, 0.1005], ["Ga", 0.6667, 0.3333, 0.1005], ["Ga", 0.8333, 0.6667, 0.1005], ["Ga", 0.8333, 0.1667, 0.1005], ["N", 0.1667, 0.6667, 0.1129], ["N", 0.3333, 1.0, 0.1129], ["N", 0.1667, 0.1667, 0.1129], ["N", 0.3333, 0.5, 0.1129], ["N", 0.5, 0.8333, 0.1129], ["N", 0.5, 0.3333, 0.1129], ["N", 0.6667, 0.6667, 0.1129], ["N", 0.8333, 1.0, 0.1129], ["N", 0.6667, 0.1667, 0.1129], ["N", 0.8333, 0.5, 0.1129], ["N", 0.0, 0.8333, 0.1129], ["N", 1.0, 0.3333, 0.1129], ["Ga", 0.1667, 0.6667, 0.1508], ["Ga", 0.3333, 1.0, 0.1508], ["Ga", 0.1667, 0.1667, 0.1508], ["Ga", 0.3333, 0.5, 0.1508], ["Ga", 0.5, 0.8333, 0.1508], ["Ga", 0.5, 0.3333, 0.1508], ["Ga", 0.6667, 0.6667, 0.1508], ["Ga", 0.8333, 1.0, 0.1508], ["Ga", 0.6667, 0.1667, 0.1508], ["Ga", 0.8333, 0.5, 0.1508], ["Ga", 0.0, 0.8333, 0.1508], ["Ga", 1.0, 0.3333, 0.1508], ["N", 0.0, 0.5, 0.1632], ["N", 0.1667, 0.8333, 0.1632], ["N", 0.0, 0.0, 0.1632], ["N", 0.1667, 0.3333, 0.1632], ["N", 0.3333, 0.6667, 0.1632], ["N", 0.3333, 0.1667, 0.1632], ["N", 0.5, 0.5, 0.1632], ["N", 0.6667, 0.8333, 0.1632], ["N", 0.5, 0.0, 0.1632], ["N", 0.6667, 0.3333, 0.1632], ["N", 0.8333, 0.6667, 0.1632], ["N", 0.8333, 0.1667, 0.1632], ["Ga", 0.0, 0.5, 0.2011], ["Ga", 0.1667, 0.8333, 0.2011], ["Ga", 0.0, 0.0, 0.2011], ["Ga", 0.1667, 0.3333, 0.2011], ["Ga", 0.3333, 0.6667, 0.2011], ["Ga", 0.3333, 0.1667, 0.2011], ["Ga", 0.5, 0.5, 0.2011], ["Ga", 0.6667, 0.8333, 0.2011], ["Ga", 0.5, 0.0, 0.2011], ["Ga", 0.6667, 0.3333, 0.2011], ["Ga", 0.8333, 0.6667, 0.2011], ["Ga", 0.8333, 0.1667, 0.2011], ["N", 0.1667, 0.6667, 0.2134], ["N", 0.3333, 1.0, 0.2134], ["N", 0.1667, 0.1667, 0.2134], ["N", 0.3333, 0.5, 0.2134], ["N", 0.5, 0.8333, 0.2134], ["N", 0.5, 0.3333, 0.2134], ["N", 0.6667, 0.6667, 0.2134], ["N", 0.8333, 1.0, 0.2134], ["N", 0.6667, 0.1667, 0.2134], ["N", 0.8333, 0.5, 0.2134], ["N", 0.0, 0.8333, 0.2134], ["N", 1.0, 0.3333, 0.2134], ["H", 0.3333, 1.0, 0.2332], ["H", 0.1667, 0.1667, 0.2332], ["H", 0.3333, 0.5, 0.2332], ["H", 0.5, 0.8333, 0.2332], ["H", 0.6667, 0.6667, 0.2332], ["H", 0.6667, 0.1667, 0.2332], ["H", 0.8333, 0.5, 0.2332], ["H", 0.0, 0.8333, 0.2332], ["H", 1.0, 0.3333, 0.2332], ["O", 0.5935, 0.502, 0.8024], ["O", 0.8479, 0.1299, 0.8219], ["Ca", 0.4068, 0.5652, 0.8244], ["Ca", 0.6258, 0.6905, 0.7756], ["Ca", 0.4245, 0.3329, 0.9414], ["Ca", 0.6169, 0.8976, 0.8228], ["Ca", 0.8498, 0.8126, 0.8338], ["O", 0.8497, 0.1702, 0.9627], ["O", 0.4712, 0.7269, 0.7946], ["Ca", 0.1659, 0.1643, 0.5989], ["Ca", 0.865, 0.9501, 0.7458], ["Al", 0.7837, 0.2098, 0.844], ["O", 0.9817, 0.6481, 0.6936], ["Al", 0.6455, 0.9707, 0.7163], ["O", 0.4749, 0.0238, 0.5779], ["Ca", 0.1901, 0.4525, 0.6639], ["O", 0.5974, 0.0694, 0.737], ["Ca", 0.2611, 0.8434, 0.593], ["Ca", 0.61, 0.6402, 0.7194], ["N", 0.5844, 0.4975, 0.6855], ["O", 0.8213, 0.7336, 0.7394], ["O", 0.9218, 0.7158, 0.9105], ["N", 0.4095, 0.1993, 0.7804], ["N", 0.1652, 0.9947, 0.5686], ["O", 0.6066, 0.8262, 0.7371], ["Ca", 0.1324, 0.4055, 0.8843], ["O", 0.5444, 0.5364, 0.9624], ["O", 0.5511, 0.0218, 0.9641], ["O", 0.6901, 0.0558, 0.9175], ["O", 0.4633, 0.2053, 0.7029], ["Ca", 0.4969, 0.2429, 0.5913], ["O", 0.6095, 0.7163, 0.8491], ["Ca", 0.6019, 0.4423, 0.8472], ["O", 0.3168, 0.4207, 0.918], ["Al", 0.4528, 0.3817, 0.7809], ["Ca", 0.5675, 0.9164, 0.5998], ["O", 0.9094, 0.3126, 0.8671], ["O", 0.6632, 0.4094, 0.8878], ["Ca", 0.8185, 0.6915, 0.6676], ["Ca", 0.3662, 0.3326, 0.7107], ["O", 0.386, 0.8737, 0.6295], ["O", 0.3592, 0.532, 0.6334], ["Ca", 0.4804, 0.1355, 0.8173], ["Ca", 0.1247, 0.6502, 0.9383], ["O", 0.2393, 0.944, 0.6759], ["Ca", 0.1784, 0.5055, 0.6025], ["O", 0.1861, 0.8484, 0.9615], ["O", 0.6709, 0.8177, 0.6349], ["O", 0.836, 0.6086, 0.8438], ["Ca", 0.8121, 0.3261, 0.9385], ["Ca", 0.4293, 0.6349, 0.9372], ["Al", 0.6961, 0.0142, 0.9503], ["Ca", 0.8002, 0.5001, 0.8033], ["O", 0.3466, 0.1763, 0.6266], ["O", 0.9869, 0.0567, 0.6276], ["O", 0.3736, 0.1401, 0.9137], ["Ca", 0.1154, 0.3124, 0.9405], ["N", 0.8392, 0.4945, 0.9706], ["O", 0.2756, 0.666, 0.6814], ["Ca", 0.0543, 0.9462, 0.9017], ["Ca", 0.1719, 0.6257, 0.7173], ["Ca", 0.8608, 0.852, 0.6091], ["O", 0.6895, 0.8275, 0.5797], ["O", 0.9467, 0.9292, 0.6813], ["Ca", 0.5684, 0.2562, 0.7446], ["N", 0.1108, 0.3771, 0.7247], ["O", 0.038, 0.4906, 0.6392], ["Ca", 0.8542, 0.2625, 0.7326], ["Ca", 0.8932, 0.4135, 0.6748], ["O", 0.2744, 0.394, 0.8543], ["Ca", 0.8901, 0.5168, 0.8814], ["Ca", 0.2436, 0.2296, 0.825], ["Ca", 0.8643, 0.092, 0.8867], ["Ca", 0.0707, 0.8742, 0.7095], ["O", 0.8258, 0.0667, 0.712], ["O", 0.3076, 0.3908, 0.7935], ["O", 0.6965, 0.865, 0.9634], ["O", 0.7923, 0.8859, 0.7954], ["O", 0.1457, 0.3251, 0.5791], ["O", 0.7162, 0.3534, 0.5803], ["Ca", 0.8504, 0.5571, 0.7314], ["Ca", 0.4481, 0.0767, 0.6512], ["O", 0.0127, 0.437, 0.9187], ["Ca", 0.4546, 0.8686, 0.7656], ["O", 0.5028, 0.4597, 0.7489], ["O", 0.57, 0.9447, 0.6855], ["O", 0.7446, 0.3608, 0.7094], ["O", 0.7167, 0.298, 0.825], ["Ca", 0.4325, 0.3873, 0.6485], ["O", 0.5507, 0.0135, 0.7973], ["O", 0.8, 0.3952, 0.7645], ["Ca", 0.2054, 0.013, 0.7677], ["O", 0.2401, 0.8462, 0.739], ["O", 0.3506, 0.7756, 0.9147], ["O", 0.2582, 0.2661, 0.9724], ["O", 0.9251, 0.7073, 0.6308], ["O", 0.1127, 0.0798, 0.7359], ["Ca", 0.3073, 0.2715, 0.8869], ["O", 0.9123, 0.1538, 0.7696], ["O", 0.6547, 0.3029, 0.6568], ["O", 0.0473, 0.5801, 0.5805], ["O", 0.2347, 0.2753, 0.6747], ["O", 0.0751, 0.1737, 0.9038], ["O", 0.077, 0.0721, 0.7994], ["O", 0.487, 0.4432, 0.5808], ["Al", 0.6136, 0.3461, 0.6874], ["Ca", 0.74, 0.694, 0.8838], ["Ca", 0.81, 0.9949, 0.6603], ["Ca", 0.7515, 0.6971, 0.9438], ["Ca", 0.1413, 0.7289, 0.6565], ["Ca", 0.8777, 0.5033, 0.6099], ["O", 0.2465, 0.5758, 0.9654], ["Ca", 0.1463, 0.2809, 0.762], ["Ca", 0.5409, 0.1771, 0.8838], ["Ca", 0.7463, 0.1937, 0.7866], ["Ca", 0.4633, 0.7587, 0.6566], ["Ca", 0.514, 0.6275, 0.6004], ["Ca", 0.394, 0.9751, 0.7067], ["O", 0.9039, 0.9199, 0.8715], ["O", 0.6313, 0.737, 0.9135], ["O", 0.6423, 0.0592, 0.8598], ["Al", 0.9164, 0.0652, 0.7982], ["Ca", 0.5484, 0.851, 0.8909], ["N", 0.0409, 0.3841, 0.7036], ["Ca", 0.146, 0.0572, 0.6548], ["Ca", 0.3754, 0.9634, 0.9365], ["O", 0.3664, 0.7024, 0.5816], ["O", 0.4118, 0.2137, 0.8518], ["Ca", 0.0463, 0.1619, 0.7013]]}, "structure_after_r2scan": {"lattice_angstrom": [[9.567, 5.524, 0.0], [-9.567, 5.524, 0.0], [0.0, 0.0, 51.672]], "sites_fractional": [["Ga", 0.0054, 0.5162, 0.5453], ["Ga", 0.1619, 0.8507, 0.5397], ["Ga", 0.0172, 0.9963, 0.5427], ["Ga", 0.1638, 0.3333, 0.544], ["Ga", 0.3385, 0.6707, 0.545], ["Ga", 0.3133, 0.1462, 0.5414], ["Ga", 0.4946, 0.4816, 0.5456], ["Ga", 0.6673, 0.8254, 0.5445], ["Ga", 0.4966, 0.0008, 0.543], ["Ga", 0.6757, 0.3346, 0.5451], ["Ga", 0.8308, 0.6662, 0.5477], ["Ga", 0.8386, 0.1685, 0.5373], ["N", 0.1741, 0.6794, 0.5319], ["N", 0.3376, 0.9991, 0.5274], ["N", 0.1643, 0.1726, 0.5287], ["N", 0.3336, 0.5, 0.5324], ["N", 0.5051, 0.8362, 0.5316], ["N", 0.4961, 0.3174, 0.5321], ["N", 0.6584, 0.6555, 0.5318], ["N", 0.8406, 0.9987, 0.533], ["N", 0.6687, 0.1644, 0.531], ["N", 0.8351, 0.5017, 0.5315], ["N", 0.988, 0.8248, 0.5279], ["N", 0.001, 0.3428, 0.5314], ["Ga", 0.1683, 0.6686, 0.4936], ["Ga", 0.3343, 0.0002, 0.4911], ["Ga", 0.1666, 0.168, 0.4919], ["Ga", 0.3346, 0.5006, 0.494], ["Ga", 0.5004, 0.8333, 0.4936], ["Ga", 0.4997, 0.3314, 0.4938], ["Ga", 0.6661, 0.6641, 0.494], ["Ga", 0.8342, 0.9973, 0.4931], ["Ga", 0.665, 0.1668, 0.4926], ["Ga", 0.834, 0.5015, 0.4938], ["Ga", 0.9973, 0.8311, 0.4915], ["Ga", 0.0023, 0.3371, 0.4928], ["N", 0.0, 0.5, 0.4803], ["N", 0.1667, 0.8333, 0.4803], ["N", 0.0, 0.0, 0.4803], ["N", 0.1667, 0.3333, 0.4803], ["N", 0.3333, 0.6667, 0.4803], ["N", 0.3333, 0.1667, 0.4803], ["N", 0.5, 0.5, 0.4803], ["N", 0.6667, 0.8333, 0.4803], ["N", 0.5, 0.0, 0.4803], ["N", 0.6667, 0.3333, 0.4803], ["N", 0.8333, 0.6667, 0.4803], ["N", 0.8333, 0.1667, 0.4803], ["Ga", 0.0, 0.5, 0.4425], ["Ga", 0.1667, 0.8333, 0.4425], ["Ga", 0.0, 0.0, 0.4425], ["Ga", 0.1667, 0.3333, 0.4425], ["Ga", 0.3333, 0.6667, 0.4425], ["Ga", 0.3333, 0.1667, 0.4425], ["Ga", 0.5, 0.5, 0.4425], ["Ga", 0.6667, 0.8333, 0.4425], ["Ga", 0.5, 0.0, 0.4425], ["Ga", 0.6667, 0.3333, 0.4425], ["Ga", 0.8333, 0.6667, 0.4425], ["Ga", 0.8333, 0.1667, 0.4425], ["N", 0.1667, 0.6667, 0.4301], ["N", 0.3333, 1.0, 0.4301], ["N", 0.1667, 0.1667, 0.4301], ["N", 0.3333, 0.5, 0.4301], ["N", 0.5, 0.8333, 0.4301], ["N", 0.5, 0.3333, 0.4301], ["N", 0.6667, 0.6667, 0.4301], ["N", 0.8333, 1.0, 0.4301], ["N", 0.6667, 0.1667, 0.4301], ["N", 0.8333, 0.5, 0.4301], ["N", 0.0, 0.8333, 0.4301], ["N", 1.0, 0.3333, 0.4301], ["Ga", 0.1667, 0.6667, 0.3922], ["Ga", 0.3333, 1.0, 0.3922], ["Ga", 0.1667, 0.1667, 0.3922], ["Ga", 0.3333, 0.5, 0.3922], ["Ga", 0.5, 0.8333, 0.3922], ["Ga", 0.5, 0.3333, 0.3922], ["Ga", 0.6667, 0.6667, 0.3922], ["Ga", 0.8333, 1.0, 0.3922], ["Ga", 0.6667, 0.1667, 0.3922], ["Ga", 0.8333, 0.5, 0.3922], ["Ga", 0.0, 0.8333, 0.3922], ["Ga", 1.0, 0.3333, 0.3922], ["N", 0.0, 0.5, 0.3798], ["N", 0.1667, 0.8333, 0.3798], ["N", 0.0, 0.0, 0.3798], ["N", 0.1667, 0.3333, 0.3798], ["N", 0.3333, 0.6667, 0.3798], ["N", 0.3333, 0.1667, 0.3798], ["N", 0.5, 0.5, 0.3798], ["N", 0.6667, 0.8333, 0.3798], ["N", 0.5, 0.0, 0.3798], ["N", 0.6667, 0.3333, 0.3798], ["N", 0.8333, 0.6667, 0.3798], ["N", 0.8333, 0.1667, 0.3798], ["Ga", 0.0, 0.5, 0.3419], ["Ga", 0.1667, 0.8333, 0.3419], ["Ga", 0.0, 0.0, 0.3419], ["Ga", 0.1667, 0.3333, 0.3419], ["Ga", 0.3333, 0.6667, 0.3419], ["Ga", 0.3333, 0.1667, 0.3419], ["Ga", 0.5, 0.5, 0.3419], ["Ga", 0.6667, 0.8333, 0.3419], ["Ga", 0.5, 0.0, 0.3419], ["Ga", 0.6667, 0.3333, 0.3419], ["Ga", 0.8333, 0.6667, 0.3419], ["Ga", 0.8333, 0.1667, 0.3419], ["N", 0.1667, 0.6667, 0.3296], ["N", 0.3333, 1.0, 0.3296], ["N", 0.1667, 0.1667, 0.3296], ["N", 0.3333, 0.5, 0.3296], ["N", 0.5, 0.8333, 0.3296], ["N", 0.5, 0.3333, 0.3296], ["N", 0.6667, 0.6667, 0.3296], ["N", 0.8333, 1.0, 0.3296], ["N", 0.6667, 0.1667, 0.3296], ["N", 0.8333, 0.5, 0.3296], ["N", 0.0, 0.8333, 0.3296], ["N", 1.0, 0.3333, 0.3296], ["H", 0.3333, 1.0, 0.3098], ["H", 0.1667, 0.1667, 0.3098], ["H", 0.3333, 0.5, 0.3098], ["H", 0.5, 0.8333, 0.3098], ["H", 0.6667, 0.6667, 0.3098], ["H", 0.6667, 0.1667, 0.3098], ["H", 0.8333, 0.5, 0.3098], ["H", 0.0, 0.8333, 0.3098], ["H", 1.0, 0.3333, 0.3098], ["Ga", 0.9862, 0.4969, 0.9976], ["Ga", 0.1633, 0.8309, 0.9976], ["Ga", 0.9999, 0.002, 0.0062], ["Ga", 0.1705, 0.3313, 0.9986], ["Ga", 0.3084, 0.6496, 0.9977], ["Ga", 0.3349, 0.1687, 0.0047], ["Ga", 0.4993, 0.5027, 0.9972], ["Ga", 0.6626, 0.8349, 0.999], ["Ga", 0.5045, 0.0025, 0.9994], ["Ga", 0.6968, 0.3522, 0.9971], ["Ga", 0.8345, 0.6599, 0.0032], ["Ga", 0.8365, 0.1716, 0.9978], ["N", 0.1545, 0.6645, 0.0123], ["N", 0.3339, 0.9989, 0.0112], ["N", 0.1676, 0.1649, 0.0149], ["N", 0.3339, 0.4977, 0.0119], ["N", 0.49, 0.8258, 0.0106], ["N", 0.5089, 0.3373, 0.0094], ["N", 0.6675, 0.6692, 0.0109], ["N", 0.8319, 0.0025, 0.012], ["N", 0.6714, 0.1718, 0.0114], ["N", 0.8351, 0.5047, 0.0173], ["N", 0.9996, 0.8342, 0.0122], ["N", 0.0032, 0.3346, 0.0105], ["Ga", 0.1643, 0.6654, 0.0495], ["Ga", 0.3334, 0.9982, 0.0501], ["Ga", 0.1673, 0.1684, 0.0521], ["Ga", 0.3336, 0.5003, 0.0495], ["Ga", 0.4971, 0.831, 0.049], ["Ga", 0.5044, 0.3365, 0.0494], ["Ga", 0.6661, 0.6667, 0.0497], ["Ga", 0.831, 0.0009, 0.0505], ["Ga", 0.6677, 0.1684, 0.0493], ["Ga", 0.8338, 0.4996, 0.0527], ["Ga", 0.0006, 0.8319, 0.0509], ["Ga", 0.0004, 0.3342, 0.049], ["N", 0.0, 0.5, 0.0626], ["N", 0.1667, 0.8333, 0.0626], ["N", 0.0, 0.0, 0.0626], ["N", 0.1667, 0.3333, 0.0626], ["N", 0.3333, 0.6667, 0.0626], ["N", 0.3333, 0.1667, 0.0626], ["N", 0.5, 0.5, 0.0626], ["N", 0.6667, 0.8333, 0.0626], ["N", 0.5, 0.0, 0.0626], ["N", 0.6667, 0.3333, 0.0626], ["N", 0.8333, 0.6667, 0.0626], ["N", 0.8333, 0.1667, 0.0626], ["Ga", 0.0, 0.5, 0.1005], ["Ga", 0.1667, 0.8333, 0.1005], ["Ga", 0.0, 0.0, 0.1005], ["Ga", 0.1667, 0.3333, 0.1005], ["Ga", 0.3333, 0.6667, 0.1005], ["Ga", 0.3333, 0.1667, 0.1005], ["Ga", 0.5, 0.5, 0.1005], ["Ga", 0.6667, 0.8333, 0.1005], ["Ga", 0.5, 0.0, 0.1005], ["Ga", 0.6667, 0.3333, 0.1005], ["Ga", 0.8333, 0.6667, 0.1005], ["Ga", 0.8333, 0.1667, 0.1005], ["N", 0.1667, 0.6667, 0.1129], ["N", 0.3333, 1.0, 0.1129], ["N", 0.1667, 0.1667, 0.1129], ["N", 0.3333, 0.5, 0.1129], ["N", 0.5, 0.8333, 0.1129], ["N", 0.5, 0.3333, 0.1129], ["N", 0.6667, 0.6667, 0.1129], ["N", 0.8333, 1.0, 0.1129], ["N", 0.6667, 0.1667, 0.1129], ["N", 0.8333, 0.5, 0.1129], ["N", 0.0, 0.8333, 0.1129], ["N", 1.0, 0.3333, 0.1129], ["Ga", 0.1667, 0.6667, 0.1508], ["Ga", 0.3333, 1.0, 0.1508], ["Ga", 0.1667, 0.1667, 0.1508], ["Ga", 0.3333, 0.5, 0.1508], ["Ga", 0.5, 0.8333, 0.1508], ["Ga", 0.5, 0.3333, 0.1508], ["Ga", 0.6667, 0.6667, 0.1508], ["Ga", 0.8333, 1.0, 0.1508], ["Ga", 0.6667, 0.1667, 0.1508], ["Ga", 0.8333, 0.5, 0.1508], ["Ga", 0.0, 0.8333, 0.1508], ["Ga", 1.0, 0.3333, 0.1508], ["N", 0.0, 0.5, 0.1632], ["N", 0.1667, 0.8333, 0.1632], ["N", 0.0, 0.0, 0.1632], ["N", 0.1667, 0.3333, 0.1632], ["N", 0.3333, 0.6667, 0.1632], ["N", 0.3333, 0.1667, 0.1632], ["N", 0.5, 0.5, 0.1632], ["N", 0.6667, 0.8333, 0.1632], ["N", 0.5, 0.0, 0.1632], ["N", 0.6667, 0.3333, 0.1632], ["N", 0.8333, 0.6667, 0.1632], ["N", 0.8333, 0.1667, 0.1632], ["Ga", 0.0, 0.5, 0.2011], ["Ga", 0.1667, 0.8333, 0.2011], ["Ga", 0.0, 0.0, 0.2011], ["Ga", 0.1667, 0.3333, 0.2011], ["Ga", 0.3333, 0.6667, 0.2011], ["Ga", 0.3333, 0.1667, 0.2011], ["Ga", 0.5, 0.5, 0.2011], ["Ga", 0.6667, 0.8333, 0.2011], ["Ga", 0.5, 0.0, 0.2011], ["Ga", 0.6667, 0.3333, 0.2011], ["Ga", 0.8333, 0.6667, 0.2011], ["Ga", 0.8333, 0.1667, 0.2011], ["N", 0.1667, 0.6667, 0.2134], ["N", 0.3333, 1.0, 0.2134], ["N", 0.1667, 0.1667, 0.2134], ["N", 0.3333, 0.5, 0.2134], ["N", 0.5, 0.8333, 0.2134], ["N", 0.5, 0.3333, 0.2134], ["N", 0.6667, 0.6667, 0.2134], ["N", 0.8333, 1.0, 0.2134], ["N", 0.6667, 0.1667, 0.2134], ["N", 0.8333, 0.5, 0.2134], ["N", 0.0, 0.8333, 0.2134], ["N", 1.0, 0.3333, 0.2134], ["H", 0.3333, 1.0, 0.2332], ["H", 0.1667, 0.1667, 0.2332], ["H", 0.3333, 0.5, 0.2332], ["H", 0.5, 0.8333, 0.2332], ["H", 0.6667, 0.6667, 0.2332], ["H", 0.6667, 0.1667, 0.2332], ["H", 0.8333, 0.5, 0.2332], ["H", 0.0, 0.8333, 0.2332], ["H", 1.0, 0.3333, 0.2332], ["O", 0.5412, 0.4353, 0.7989], ["O", 0.7953, 0.064, 0.8224], ["Ca", 0.3512, 0.4975, 0.8223], ["Ca", 0.5743, 0.63, 0.7751], ["Ca", 0.361, 0.3065, 0.9419], ["Ca", 0.5676, 0.8319, 0.8222], ["Ca", 0.8226, 0.7641, 0.8314], ["O", 0.8277, 0.1582, 0.9614], ["O", 0.4133, 0.664, 0.7941], ["Ca", 0.1337, 0.1355, 0.5992], ["Ca", 0.8126, 0.8918, 0.7463], ["Al", 0.7311, 0.153, 0.8418], ["O", 0.9289, 0.6005, 0.6928], ["Al", 0.5972, 0.9151, 0.7169], ["O", 0.4599, 0.006, 0.5781], ["Ca", 0.149, 0.4134, 0.6652], ["O", 0.5444, 0.0102, 0.7372], ["Ca", 0.2378, 0.8172, 0.5919], ["Ca", 0.5327, 0.5739, 0.7192], ["N", 0.5442, 0.4486, 0.6854], ["O", 0.7456, 0.6663, 0.741], ["O", 0.8736, 0.6974, 0.9154], ["N", 0.3635, 0.1335, 0.7784], ["N", 0.1659, 0.9938, 0.5677], ["O", 0.5474, 0.7671, 0.737], ["Ca", 0.0806, 0.3596, 0.8818], ["O", 0.5049, 0.5132, 0.9616], ["O", 0.5278, 0.0133, 0.9638], ["O", 0.663, 0.04, 0.9171], ["O", 0.4155, 0.1426, 0.6989], ["Ca", 0.4787, 0.2212, 0.5933], ["O", 0.5702, 0.6312, 0.8451], ["Ca", 0.5679, 0.4158, 0.8438], ["O", 0.2627, 0.3935, 0.9147], ["Al", 0.3963, 0.3121, 0.7792], ["Ca", 0.5423, 0.894, 0.6008], ["O", 0.8567, 0.2604, 0.8646], ["O", 0.6326, 0.3845, 0.8852], ["Ca", 0.7722, 0.6491, 0.6674], ["Ca", 0.3009, 0.2492, 0.7109], ["O", 0.3495, 0.8393, 0.6293], ["O", 0.323, 0.4974, 0.6338], ["Ca", 0.4357, 0.084, 0.8168], ["Ca", 0.0571, 0.6252, 0.9389], ["O", 0.1887, 0.8964, 0.6753], ["Ca", 0.1543, 0.4795, 0.6031], ["O", 0.1503, 0.8323, 0.9628], ["O", 0.6284, 0.7723, 0.6345], ["O", 0.8105, 0.5586, 0.8381], ["Ca", 0.7676, 0.301, 0.9337], ["Ca", 0.3675, 0.603, 0.9343], ["Al", 0.6721, 0.0047, 0.95], ["Ca", 0.751, 0.438, 0.7991], ["O", 0.3048, 0.1396, 0.6264], ["O", 0.9444, 0.018, 0.6264], ["O", 0.3433, 0.1259, 0.9144], ["Ca", 0.0496, 0.2742, 0.9373], ["N", 0.8472, 0.4488, 0.969], ["O", 0.2343, 0.6343, 0.6824], ["Ca", 0.007, 0.9101, 0.9011], ["Ca", 0.1073, 0.5667, 0.7166], ["Ca", 0.8241, 0.8116, 0.6076], ["O", 0.663, 0.815, 0.5799], ["O", 0.9001, 0.8836, 0.6805], ["Ca", 0.5188, 0.1952, 0.7421], ["N", 0.0604, 0.3283, 0.7221], ["O", 0.0045, 0.458, 0.6381], ["Ca", 0.8116, 0.2172, 0.73], ["Ca", 0.8451, 0.367, 0.6719], ["O", 0.2117, 0.338, 0.8521], ["Ca", 0.8512, 0.4637, 0.8753], ["Ca", 0.1862, 0.1661, 0.8254], ["Ca", 0.8173, 0.043, 0.8833], ["Ca", 0.029, 0.8304, 0.7082], ["O", 0.7769, 0.009, 0.7138], ["O", 0.2512, 0.3188, 0.7927], ["O", 0.6784, 0.8597, 0.9633], ["O", 0.7369, 0.828, 0.794], ["O", 0.1303, 0.3059, 0.5786], ["O", 0.6961, 0.3293, 0.5802], ["Ca", 0.7822, 0.5004, 0.7281], ["Ca", 0.3988, 0.0371, 0.6519], ["O", 0.9681, 0.4205, 0.9135], ["Ca", 0.3999, 0.8112, 0.7658], ["O", 0.4293, 0.3868, 0.747], ["O", 0.5308, 0.8934, 0.6852], ["O", 0.6945, 0.303, 0.7067], ["O", 0.6712, 0.2401, 0.8214], ["Ca", 0.3869, 0.3457, 0.6491], ["O", 0.5009, 0.9516, 0.7982], ["O", 0.7474, 0.3328, 0.7613], ["Ca", 0.1542, 0.9567, 0.767], ["O", 0.184, 0.7937, 0.7382], ["O", 0.3065, 0.7628, 0.9152], ["O", 0.183, 0.2619, 0.9672], ["O", 0.8958, 0.6781, 0.6318], ["O", 0.0744, 0.0368, 0.7344], ["Ca", 0.2657, 0.2413, 0.8856], ["O", 0.8764, 0.0985, 0.7706], ["O", 0.604, 0.2546, 0.654], ["O", 0.0408, 0.5663, 0.5801], ["O", 0.1872, 0.226, 0.6738], ["O", 0.0261, 0.1334, 0.9014], ["O", 0.0145, 0.9828, 0.8043], ["O", 0.472, 0.4252, 0.5804], ["Al", 0.5654, 0.2929, 0.6854], ["Ca", 0.6877, 0.6493, 0.8845], ["Ca", 0.7633, 0.9483, 0.66], ["Ca", 0.7061, 0.6875, 0.9437], ["Ca", 0.0923, 0.6846, 0.6559], ["Ca", 0.8593, 0.4922, 0.6062], ["O", 0.2166, 0.5763, 0.9666], ["Ca", 0.1014, 0.2436, 0.759], ["Ca", 0.5001, 0.1528, 0.8827], ["Ca", 0.6932, 0.1261, 0.784], ["Ca", 0.4179, 0.7172, 0.6559], ["Ca", 0.4857, 0.6021, 0.601], ["Ca", 0.3415, 0.9039, 0.7049], ["O", 0.8562, 0.8668, 0.87], ["O", 0.5788, 0.7119, 0.9121], ["O", 0.5893, 0.0114, 0.8595], ["Al", 0.8693, 0.0041, 0.7988], ["Ca", 0.5027, 0.842, 0.8936], ["N", 0.9866, 0.3351, 0.6999], ["Ca", 0.0969, 0.01, 0.6536], ["Ca", 0.3369, 0.9466, 0.9383], ["O", 0.3487, 0.683, 0.5815], ["O", 0.3695, 0.1762, 0.8509], ["Ca", 0.994, 0.1153, 0.7004]]}, "definitions": "The barrier for holes is the channel's valence edge less the insulator's, and that for electrons is the insulator's conduction edge less the channel's. By our own rule, the glass's valence edge passes over one filled level for every 20 anions, which in oxides usually puts it 0.2 to 0.7 eV under the highest, and with nitrogen can put it further. Its conduction edge passes over up to as many empty levels that are spread over fewer than ten atoms.", "notes_on_the_results": {"why_null": "Most of this design's stacks have no gap, so charge can cross their interfaces and pin the line-up. The mean barriers are left null, as are those of each stack with no gap."}, "run_times": ["r²SCAN and HSE06 on the channel's crystal (4 atoms): 11 s on 16 vCPUs (Intel Xeon).", "melt, quench and vibrations of the glass with PET-MAD, 6 runs (116 atoms): 1,103 to 1,540 s each on 4 vCPUs (AMD EPYC, Intel Xeon).", "r²SCAN relaxation of the glass in the DFT code, 6 runs (116 atoms): 385 to 1,664 s each on 16 vCPUs (Intel Xeon).", "levels of the glass in the DFT code, once with HSE06 and twice with dielectric-dependent PBE0, 6 runs (116 atoms): 487 to 954 s each on 16 vCPUs (Intel Xeon).", "melt and quench of the insulator on the channel with PET-MAD, 10 runs (297 atoms): 513 to 1,358 s each on 16 vCPUs (AMD EPYC, Intel Xeon).", "r²SCAN relaxation of the stack in the DFT code, 10 runs (387 atoms): 1,039 to 2,640 s each on 16 vCPUs (Intel Xeon)."]}